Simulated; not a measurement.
{"formula": "C18H16N2PtS2", "space_group": "Cc", "property": "electric field gradients and quadrupole couplings", "method": {"name": "r²SCAN+rVV10", "program": "dft", "known_error": "In our tests on 74 crystals, 83 quadrupole couplings of various elements lay typically 10% from the measured ones, and within 25% four times in five, though small ones can be far off."}, "notes": ["The gradients are for atoms at rest. Vzz is the tensor's principal value of largest size. A coupling is the size of eQVzz/h, for the isotope's tabulated quadrupole moment Q (Stone, IAEA, INDC(NDS)-0833, 2021). A site's number counts its element's sites in the structure's order.", "Spin–orbit coupling is left out, which can move the gradients at and beside Pt. In our tests it moved some heavy elements' by next to nothing, and Bi's in Bi₂Se₃ by over half.", "Our tests had no ²H, and no ¹⁴N in a molecule. Where water or a CH₃, NH₃ or NH₄ group turns, a measured coupling is an average, and can be far smaller.", "The remaining notes are on the crystal's structure and ground state.", "In a crystal of molecules, the gap in r²SCAN+rVV10 was typically 35 to 45% narrower than by G₀W₀ in our tests.", "With spin–orbit coupling a gap in r²SCAN+rVV10 is usually too narrow, so it needn't be nearer the real one than the gap without."], "caution": "Some of these results are doubtful; see the notes after them.", "structure": {"cell": {"a": 9.146, "b": 28.242, "c": 7.552, "beta": 126.14}, "sites": [["N", "4a", -0.001, 0.1538, 0.0137], ["N", "4a", 0.2151, 0.1554, 0.6389], ["H", "4a", 0.0646, 0.478, 0.5228], ["H", "4a", 0.0339, 0.029, 0.2777], ["H", "4a", 0.0398, 0.2023, 0.8359], ["H", "4a", 0.1059, 0.0853, 0.048], ["H", "4a", 0.1486, 0.1099, 0.29], ["H", "4a", 0.1435, 0.3968, 0.8668], ["H", "4a", 0.2056, 0.3114, 0.8114], ["H", "4a", 0.2567, 0.2234, 0.577], ["H", "4a", 0.2623, 0.4746, 0.0366], ["H", "4a", 0.3064, 0.2085, 0.3322], ["H", "4a", 0.3529, 0.2149, 0.1382], ["H", "4a", 0.3653, 0.0406, 0.4927], ["H", "4a", 0.3418, 0.1303, 0.0826], ["H", "4a", 0.4284, 0.1319, 0.3636], ["H", "4a", 0.4401, 0.2522, 0.8803], ["H", "4a", 0.5085, 0.2718, 0.5245], ["Pt", "4a", 0.4716, 0.1275, 0.7993], ["C", "4a", 0.0433, 0.0425, 0.6841], ["C", "4a", 0.0718, 0.1988, 0.9996], ["C", "4a", 0.0908, 0.1231, 0.609], ["C", "4a", 0.1204, 0.001, 0.2894], ["C", "4a", 0.1408, 0.118, 0.1428], ["C", "4a", 0.1608, 0.0781, 0.7045], ["C", "4a", 0.157, 0.1986, 0.5547], ["C", "4a", 0.2745, 0.1946, 0.1783], ["C", "4a", 0.3056, 0.0073, 0.4087], ["C", "4a", 0.2875, 0.4037, 0.9647], ["C", "4a", 0.3134, 0.1414, 0.198], ["C", "4a", 0.3283, 0.3533, 0.4337], ["C", "4a", 0.3499, 0.0718, 0.8214], ["C", "4a", 0.3541, 0.447, 0.0579], ["C", "4a", 0.3479, 0.3207, 0.9043], ["C", "4a", 0.4199, 0.0286, 0.9259], ["C", "4a", 0.4047, 0.3666, 0.9904], ["C", "4a", 0.4756, 0.2882, 0.9393], ["S", "4a", 0.1581, 0.3118, 0.2931], ["S", "4a", 0.25, 0.4058, 0.4638]], "relaxed_in": "r²SCAN+rVV10", "starting_structure": "a measured one from the Crystallography Open Database"}, "values": {"sites": {"N1": {"Vzz_1e21_V_per_m2": -6.9, "asymmetry": 0.08, "Vzz_axis": "at 88° to its shortest bond (to C)", "isotope": "14N", "quadrupole_coupling_size_MHz": 3.41, "highest_NQR_line_MHz": 2.63}, "N2": {"Vzz_1e21_V_per_m2": -3.68, "asymmetry": 0.12, "Vzz_axis": "at 55° to its shortest bond (to C)", "isotope": "14N", "quadrupole_coupling_size_MHz": 1.82, "highest_NQR_line_MHz": 1.42}, "H1": {"Vzz_1e21_V_per_m2": 2.9, "asymmetry": 0.07, "isotope": "2H", "quadrupole_coupling_size_MHz": 0.2, "highest_NQR_line_MHz": 0.153}, "H2": {"Vzz_1e21_V_per_m2": 2.86, "asymmetry": 0.08, "isotope": "2H", "quadrupole_coupling_size_MHz": 0.198, "highest_NQR_line_MHz": 0.152}, "H3": {"Vzz_1e21_V_per_m2": 2.68, "asymmetry": 0.05, "isotope": "2H", "quadrupole_coupling_size_MHz": 0.185, "highest_NQR_line_MHz": 0.142}, "H4": {"Vzz_1e21_V_per_m2": 2.67, "asymmetry": 0.05, "isotope": "2H", "quadrupole_coupling_size_MHz": 0.184, "highest_NQR_line_MHz": 0.141}, "H5": {"Vzz_1e21_V_per_m2": 2.66, "asymmetry": 0.06, "isotope": "2H", "quadrupole_coupling_size_MHz": 0.184, "highest_NQR_line_MHz": 0.141}, "H6": {"Vzz_1e21_V_per_m2": 2.91, "asymmetry": 0.08, "isotope": "2H", "quadrupole_coupling_size_MHz": 0.201, "highest_NQR_line_MHz": 0.154}, "H7": {"Vzz_1e21_V_per_m2": 2.86, "asymmetry": 0.06, "isotope": "2H", "quadrupole_coupling_size_MHz": 0.197, "highest_NQR_line_MHz": 0.151}, "H8": {"Vzz_1e21_V_per_m2": 2.83, "asymmetry": 0.06, "isotope": "2H", "quadrupole_coupling_size_MHz": 0.196, "highest_NQR_line_MHz": 0.15}, "H9": {"Vzz_1e21_V_per_m2": 2.89, "asymmetry": 0.06, "isotope": "2H", "quadrupole_coupling_size_MHz": 0.2, "highest_NQR_line_MHz": 0.153}, "H10": {"Vzz_1e21_V_per_m2": 2.81, "asymmetry": 0.01, "isotope": "2H", "quadrupole_coupling_size_MHz": 0.194, "highest_NQR_line_MHz": 0.146}, "H11": {"Vzz_1e21_V_per_m2": 2.81, "asymmetry": 0.02, "isotope": "2H", "quadrupole_coupling_size_MHz": 0.194, "highest_NQR_line_MHz": 0.146}, "H12": {"Vzz_1e21_V_per_m2": 2.8, "asymmetry": 0.06, "isotope": "2H", "quadrupole_coupling_size_MHz": 0.194, "highest_NQR_line_MHz": 0.148}, "H13": {"Vzz_1e21_V_per_m2": 2.68, "asymmetry": 0.01, "isotope": "2H", "quadrupole_coupling_size_MHz": 0.185, "highest_NQR_line_MHz": 0.14}, "H14": {"Vzz_1e21_V_per_m2": 2.73, "asymmetry": 0.01, "isotope": "2H", "quadrupole_coupling_size_MHz": 0.188, "highest_NQR_line_MHz": 0.142}, "H15": {"Vzz_1e21_V_per_m2": 2.91, "asymmetry": 0.06, "isotope": "2H", "quadrupole_coupling_size_MHz": 0.201, "highest_NQR_line_MHz": 0.154}, "H16": {"Vzz_1e21_V_per_m2": 2.74, "asymmetry": 0.05, "isotope": "2H", "quadrupole_coupling_size_MHz": 0.189, "highest_NQR_line_MHz": 0.144}, "Pt": {"Vzz_1e21_V_per_m2": null}, "C1": {"Vzz_1e21_V_per_m2": 3.0, "asymmetry": 0.2}, "C2": {"Vzz_1e21_V_per_m2": 3.46, "asymmetry": 0.13}, "C3": {"Vzz_1e21_V_per_m2": -2.85, "asymmetry": 0.59}, "C4": {"Vzz_1e21_V_per_m2": 2.51, "asymmetry": 0.23}, "C5": {"Vzz_1e21_V_per_m2": 3.62, "asymmetry": 0.13}, "C6": {"Vzz_1e21_V_per_m2": 2.2, "asymmetry": 0.32}, "C7": {"Vzz_1e21_V_per_m2": 2.54, "asymmetry": 0.98}, "C8": {"Vzz_1e21_V_per_m2": 0.89, "asymmetry": 0.68}, "C9": {"Vzz_1e21_V_per_m2": 3.36, "asymmetry": 0.09}, "C10": {"Vzz_1e21_V_per_m2": 2.59, "asymmetry": 0.46}, "C11": {"Vzz_1e21_V_per_m2": 1.19, "asymmetry": 0.78}, "C12": {"Vzz_1e21_V_per_m2": 2.07, "asymmetry": 0.1}, "C13": {"Vzz_1e21_V_per_m2": 3.64, "asymmetry": 0.22}, "C14": {"Vzz_1e21_V_per_m2": 3.1, "asymmetry": 0.28}, "C15": {"Vzz_1e21_V_per_m2": 3.54, "asymmetry": 0.12}, "C16": {"Vzz_1e21_V_per_m2": 2.57, "asymmetry": 0.22}, "C17": {"Vzz_1e21_V_per_m2": 2.73, "asymmetry": 0.11}, "C18": {"Vzz_1e21_V_per_m2": 2.52, "asymmetry": 0.15}, "S1": {"Vzz_1e21_V_per_m2": 18.5, "asymmetry": 0.2, "isotope": "33S", "quadrupole_coupling_size_MHz": 31.0, "highest_NQR_line_MHz": 15.6}, "S2": {"Vzz_1e21_V_per_m2": 16.8, "asymmetry": 0.56, "isotope": "33S", "quadrupole_coupling_size_MHz": 28.2, "highest_NQR_line_MHz": 14.8}}}, "ground_state": {"method": "r²SCAN+rVV10", "program": "dft", "energy_above_hull_meV_per_atom": 174, "magnetic_order": "none"}, "notes_on_the_results": {"notes": ["In 10²¹ V/m², Vzz comes out as +26.2 (asymmetry 0.42) at Pt. That isn't given as a value, since it's what is left of large parts that cancel, on which our codes have disagreed.", "By Löwdin's projections, N1's p orbital along the axis of Vzz holds 1.50 electrons, and the two across it 1.18 each on average; N2's p orbital along the axis of Vzz holds 1.46 electrons, and the two across it 1.23 each on average. These counts move charge from anions to cations, so they compare only between sites with like neighbours, and to about 0.03 electron. In our tests such counts followed large changes of a gradient, but not always those of about 10%.", "Where the asymmetry is near 1, Vzz's sign and axis say little."]}, "run_times": {"this_property": ["r²SCAN+rVV10 single point with electric field gradients (78 atoms, 48 k-points): 58 s on 16 vCPUs (Intel Xeon).", "r²SCAN+rVV10 single point (78 atoms, 48 k-points): 81 s on 16 vCPUs (Intel Xeon).", "Together these used 37 vCPU-minutes."]}}